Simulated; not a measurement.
{"formula": "Mg8Pd2Au", "space_group": "Immm", "property": "Mössbauer parameters", "of": {"nucleus": "197Au"}, "method": {"name": "r²SCAN", "program": "dft", "known_error": "Those of linear gold(I) were 11 to 38% too small, and those of square-planar gold(III) up to 1.9 mm/s off, most of all where the measured one is near zero."}, "notes": ["Spin–orbit coupling is left out, which can move the gradients at and beside Au. In our tests it moved some heavy elements' by next to nothing, and Bi's in Bi₂Se₃ by over half.", "The line was fitted to shifts from −1.47 to +2.45 mm/s, so one outside that range may be further off."], "structure": {"cell": {"a": 4.45, "b": 7.346, "c": 12.616}, "sites": [["Mg", "4g", 0, 0.3098, 0], ["Mg", "4i", 0, 0, 0.1453], ["Mg", "8l", 0, 0.2176, 0.341], ["Pd", "4j", 0.5, 0, 0.3088], ["Au", "2b", 0, 0.5, 0.5]], "relaxed_in": "r²SCAN", "starting_structure": "a calculated one from the Alexandria database"}, "values": {"sites": {"Au": {"isomer_shift_mm_per_s": null, "quadrupole_splitting_mm_per_s": 1.4, "Vzz_1e21_V_per_m2": 12.0, "asymmetry": 0.8, "Vzz_axis": "along c"}}}, "ground_state": {"method": "r²SCAN", "program": "dft", "energy_above_hull_meV_per_atom": 32, "magnetic_order": "none"}, "notes_on_the_results": {"notes": ["The parameters are for atoms at rest. Velocities are for the γ ray of 77.3 keV. The splitting has the sign of eQVzz, for the ground level's tabulated quadrupole moment Q of +547 mb (Stone, IAEA, INDC(NDS)-0833, 2021).", "At Au the isomer shift comes out as +4.43 mm/s.", "By Löwdin's projections in the DFT code, Au's d orbitals hold 9.81 electrons, and dxy + dx²−y² − (dxz + dyz)/2 − dz² is 0.00, with z along the axis of Vzz. These counts move charge from anions to cations, so they compare only between sites with like neighbours, and to about 0.03 electron. A positive imbalance makes Vzz more positive, but uneven p orbitals, which aren't counted, often outweigh it.", "The isomer shift is against a source in Pt, from the density at the nucleus by a straight line that is fitted to the measured shifts of 12 sites. It misses those by nearly a fifth of their range, so the shift isn't given as a value."]}, "run_times": {"this_property": ["r²SCAN single point with electric field gradients (11 atoms, 960 k-points): 1.7 min on 4 vCPUs (Intel Xeon).", "r²SCAN single point with electric field gradients on a coarser k-mesh as a check (11 atoms, 480 k-points): 27 s on 4 vCPUs (Intel Xeon).", "r²SCAN single point (11 atoms, 480 k-points): 11 s on 16 vCPUs (AMD EPYC).", "Together these used 11 vCPU-minutes."]}}